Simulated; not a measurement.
{"formula": "CrV6Sb3O24", "space_group": "R3", "property": "Bader charges", "method": {"name": "r²SCAN+U (U = 1 eV on Cr and 1 eV on V), with Bader's analysis of the density", "program": "our DFT code", "known_error": "In our tests on over 100 crystals, our DFT code's and VASP's mean charges of an element differed by 0.01 e in the median, and by about 0.3 e at most, in perchlorates, where our DFT code's match a calculation with all the electrons."}, "notes": ["Sites are numbered by element in the order of the structure's list, and are given only where an element's atoms differ by 0.05 e or more.", "A Bader charge is not an oxidation state: in a salt it's usually smaller, and in an alloy it also counts how the atoms share the space.", "Our own script averages the atoms' charges, and gives any maximum of the density on a bond between two like atoms of a non-metal or metalloid to those atoms.", "The values leave out spin–orbit coupling.", "The remaining notes are on the crystal's structure and ground state.", "In our tests on oxides, the gap in r²SCAN with a U missed measured ones by 0.5 eV on average, and was about as often too wide as too narrow.", "r²SCAN+U can choose the wrong magnetic order, or give one to a crystal that really has none."], "caution": "The crystal's structure or ground state is in some doubt; see the notes after the results.", "structure": {"cell": {"a": 8.875, "c": 23.284}, "sites": [["Cr", "3a", 0, 0, -0.0045], ["V", "9b", 0.002, 0.2825, 0.1036], ["V", "9b", 0.0074, 0.7197, 0.6029], ["Sb", "3a", 0, 0, 0.2091], ["Sb", "3a", 0, 0, 0.4985], ["Sb", "3a", 0, 0, 0.7133], ["O", "9b", 0.071, 0.8628, 0.2558], ["O", "9b", -0.0154, 0.1692, 0.7629], ["O", "9b", 0.01, 0.1842, 0.0445], ["O", "9b", 0.0792, 0.8711, 0.5476], ["O", "9b", 0.1971, 0.4617, 0.8265], ["O", "9b", 0.1546, 0.6611, 0.6123], ["O", "9b", 0.2073, 0.4588, 0.1169], ["O", "9b", 0.1553, 0.6724, 0.3318]], "relaxed_in": "r²SCAN+U (U = 1 eV on Cr and 1 eV on V)", "starting_structure": "a guess, made by putting other elements into another crystal's structure, and relaxing or resizing it with learned potentials"}, "values": {"mean_charges_e": {"Cr": 2.02, "V": 2.34, "Sb": 3.21, "O": -1.07}, "charges_of_unlike_sites_e": {"O1": -1.12, "O2": -1.09, "O3": -0.97, "O4": -1.12, "O5": -1.11, "O6": -0.93, "O7": -1.11, "O8": -1.12}, "mean_basin_volumes_Å3": {"Cr": 7.5, "V": 7.6, "Sb": 8.7, "O": 16.9}}, "ground_state": {"method": "r²SCAN+U", "program": "our DFT code", "energy_above_hull_meV_per_atom": 0, "magnetic_order": "ferromagnetic", "kind_of_order_is_decided_in_this_method": false}, "notes_on_the_results": {"notes": ["The basins leave out 8% of the cell, where the density is under 0.001 electrons per bohr³.", "The remaining notes are on the crystal's structure and ground state.", "The crystal's relaxation moved far from the starting structure.", "The magnetic order is undecided, since the lowest states are too close to rank with confidence. The spins lie 8.9 Å or more apart and hardly couple, so they would be paramagnetic at all but the lowest temperatures.", "The gap depends on the order: in r²SCAN+U and on the same k-points, another state, with opposed spins and no net moment, has a gap that is 0.06 eV wider."]}, "run_times": {"this_property": ["Our DFT code, r²SCAN+U single point with Bader charges (34 atoms, 108 k-points, spin-polarised): 91 s on 16 vCPUs (AMD EPYC)."]}}